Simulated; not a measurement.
{"material": "amorphous Nd₂Si₂O₇ on GaN", "family": "amorphous insulators on GaN and silicon carbide", "design": {"channel": "GaN", "host": "Si", "guest": "Nd", "share": 0.5, "nitrogen": 0}, "what": "one periodic stack of amorphous Nd₂Si₂O₇ and GaN(0001), with two interfaces", "formula": "Ga120Nd20H18N120O79Si20", "method": "Quenched from the melt with the learned potential PET-MAD, and partly relaxed in r²SCAN (our DFT code) with the channel's inner planes held. The barriers use this stack's line-up, HSE06 edges for the channel, and dielectric-dependent PBE0 edges for the vibrating glass. The channel is two mirrored halves, whose backs are capped with hydrogen and face each other across a gap.", "check_against_measurements": {"summary": "Barriers for holes were compared with 18 photoemission values from three groups, mostly of simple oxides on GaN. A change of insulator within one group's values was 0.63 eV off, against 1.03 eV for predicting no change, but among the metal oxides alone it was hardly better than predicting no change. Barriers for electrons failed the same check (1.6 eV off, no better than no change), and oxynitrides, the interface's own dipole and the other properties are unchecked.", "properties": {"barrier for holes": {"bar": "missed, with an error in a change of 0.63 eV, where 0.5 was allowed and predicting no change gives 1.03", "least_change_taken_as_resolved": "0.65 eV"}}, "failed": {"barrier for electrons": "an error in a change of 1.63 eV, against a bar of 0.50 and 1.60 for predicting no change"}}, "known_limit": "Against 12 measured cases on GaN and SiC, ten of this method's conduction edges were within about 0.8 eV, as often high as low. MgO's was about 3 eV too low, and that of an oxide of Al and Ti 1.5 eV too high. So a change in the barrier for electrons between insulators was no better than predicting none. Where our DFT code holds a lanthanide's 4f shell in the core, it uses pslibrary's PAW files with an added f projector. That projector was set by agreement with VASP, so a repeat in VASP isn't wholly independent.", "caveats": ["The learned potential treated Nd as La. DFT has Nd with its 4f shell in the core, so the edges leave out any 4f levels.", "By our own rule, a cell is partly crystallised if its cations' strongest Bragg peak is over half a perfect crystal's. Glassy ones have 0.15 to 0.4 of it, and some lie between.", "The hybrid's gaps of these glasses can miss those of real films by about 2 eV either way. Silica's is 9.9 eV against a measured 8.9 (Afanas'ev and Stesmans, 2000), and MgO's barriers on GaN are 2.3 eV for holes and 0.1 for electrons, against a measured 1.2 and 2.8 (Supardan and colleagues, 2019)."], "against_photoemission": "This very pair wasn't compared. In the check's SiO₂ on GaN, the barrier for holes is within 0.1 eV of the median of 2 series of measurements (whose values span 1.2 eV). This design may miss by another amount.", "quench_ps": 13.8, "partly_crystallised": false, "strongest_bragg_peak_of_the_cations": 0.191, "barriers_ev": {"electrons": 2.367, "holes": 1.168}, "r2scan_gap_at_one_k_point_ev": 2.022, "largest_force_left_ev_angstrom": 0.149, "structure_from_learned_potential": {"lattice_angstrom": [[9.567, 5.524, 0.0], [-9.567, 5.524, 0.0], [0.0, 0.0, 46.548]], "sites_fractional": [["Ga", 0.9975, 0.4958, 0.6016], ["Ga", 0.173, 0.8399, 0.6033], ["Ga", 0.9982, 0.002, 0.6023], ["Ga", 0.1663, 0.3348, 0.6029], ["Ga", 0.3311, 0.6664, 0.6025], ["Ga", 0.3344, 0.1759, 0.6068], ["Ga", 0.5004, 0.5015, 0.602], ["Ga", 0.6655, 0.8319, 0.5968], ["Ga", 0.4982, 0.0004, 0.6012], ["Ga", 0.6681, 0.3305, 0.602], ["Ga", 0.8426, 0.6666, 0.6041], ["Ga", 0.8308, 0.1642, 0.5994], ["N", 0.1643, 0.667, 0.5894], ["N", 0.3352, 0.0105, 0.5896], ["N", 0.1674, 0.1681, 0.59], ["N", 0.3333, 0.5021, 0.5886], ["N", 0.4954, 0.8318, 0.5879], ["N", 0.5015, 0.3346, 0.5901], ["N", 0.672, 0.6636, 0.5893], ["N", 0.8337, 0.0009, 0.5864], ["N", 0.6663, 0.1648, 0.587], ["N", 0.8325, 0.4984, 0.5885], ["N", 0.0039, 0.8369, 0.5901], ["N", 0.9996, 0.3306, 0.5888], ["Ga", 0.1665, 0.6671, 0.5472], ["Ga", 0.3333, 0.0024, 0.5475], ["Ga", 0.1677, 0.1669, 0.5477], ["Ga", 0.3333, 0.5005, 0.5468], ["Ga", 0.4983, 0.8331, 0.5461], ["Ga", 0.4995, 0.3324, 0.5476], ["Ga", 0.6677, 0.6646, 0.5468], ["Ga", 0.8345, 0.0009, 0.5454], ["Ga", 0.6664, 0.1665, 0.5459], ["Ga", 0.8329, 0.4998, 0.5469], ["Ga", 0.0006, 0.8336, 0.5475], ["Ga", 0.0006, 0.3332, 0.5466], ["N", 0.0, 0.5, 0.5332], ["N", 0.1667, 0.8333, 0.5332], ["N", 0.0, 0.0, 0.5332], ["N", 0.1667, 0.3333, 0.5332], ["N", 0.3333, 0.6667, 0.5332], ["N", 0.3333, 0.1667, 0.5332], ["N", 0.5, 0.5, 0.5332], ["N", 0.6667, 0.8333, 0.5332], ["N", 0.5, 0.0, 0.5332], ["N", 0.6667, 0.3333, 0.5332], ["N", 0.8333, 0.6667, 0.5332], ["N", 0.8333, 0.1667, 0.5332], ["Ga", 0.0, 0.5, 0.4912], ["Ga", 0.1667, 0.8333, 0.4912], ["Ga", 0.0, 0.0, 0.4912], ["Ga", 0.1667, 0.3333, 0.4912], ["Ga", 0.3333, 0.6667, 0.4912], ["Ga", 0.3333, 0.1667, 0.4912], ["Ga", 0.5, 0.5, 0.4912], ["Ga", 0.6667, 0.8333, 0.4912], ["Ga", 0.5, 0.0, 0.4912], ["Ga", 0.6667, 0.3333, 0.4912], ["Ga", 0.8333, 0.6667, 0.4912], ["Ga", 0.8333, 0.1667, 0.4912], ["N", 0.1667, 0.6667, 0.4774], ["N", 0.3333, 1.0, 0.4774], ["N", 0.1667, 0.1667, 0.4774], ["N", 0.3333, 0.5, 0.4774], ["N", 0.5, 0.8333, 0.4774], ["N", 0.5, 0.3333, 0.4774], ["N", 0.6667, 0.6667, 0.4774], ["N", 0.8333, 1.0, 0.4774], ["N", 0.6667, 0.1667, 0.4774], ["N", 0.8333, 0.5, 0.4774], ["N", 0.0, 0.8333, 0.4774], ["N", 1.0, 0.3333, 0.4774], ["Ga", 0.1667, 0.6667, 0.4354], ["Ga", 0.3333, 1.0, 0.4354], ["Ga", 0.1667, 0.1667, 0.4354], ["Ga", 0.3333, 0.5, 0.4354], ["Ga", 0.5, 0.8333, 0.4354], ["Ga", 0.5, 0.3333, 0.4354], ["Ga", 0.6667, 0.6667, 0.4354], ["Ga", 0.8333, 1.0, 0.4354], ["Ga", 0.6667, 0.1667, 0.4354], ["Ga", 0.8333, 0.5, 0.4354], ["Ga", 0.0, 0.8333, 0.4354], ["Ga", 1.0, 0.3333, 0.4354], ["N", 0.0, 0.5, 0.4216], ["N", 0.1667, 0.8333, 0.4216], ["N", 0.0, 0.0, 0.4216], ["N", 0.1667, 0.3333, 0.4216], ["N", 0.3333, 0.6667, 0.4216], ["N", 0.3333, 0.1667, 0.4216], ["N", 0.5, 0.5, 0.4216], ["N", 0.6667, 0.8333, 0.4216], ["N", 0.5, 0.0, 0.4216], ["N", 0.6667, 0.3333, 0.4216], ["N", 0.8333, 0.6667, 0.4216], ["N", 0.8333, 0.1667, 0.4216], ["Ga", 0.0, 0.5, 0.3796], ["Ga", 0.1667, 0.8333, 0.3796], ["Ga", 0.0, 0.0, 0.3796], ["Ga", 0.1667, 0.3333, 0.3796], ["Ga", 0.3333, 0.6667, 0.3796], ["Ga", 0.3333, 0.1667, 0.3796], ["Ga", 0.5, 0.5, 0.3796], ["Ga", 0.6667, 0.8333, 0.3796], ["Ga", 0.5, 0.0, 0.3796], ["Ga", 0.6667, 0.3333, 0.3796], ["Ga", 0.8333, 0.6667, 0.3796], ["Ga", 0.8333, 0.1667, 0.3796], ["N", 0.1667, 0.6667, 0.3658], ["N", 0.3333, 1.0, 0.3658], ["N", 0.1667, 0.1667, 0.3658], ["N", 0.3333, 0.5, 0.3658], ["N", 0.5, 0.8333, 0.3658], ["N", 0.5, 0.3333, 0.3658], ["N", 0.6667, 0.6667, 0.3658], ["N", 0.8333, 1.0, 0.3658], ["N", 0.6667, 0.1667, 0.3658], ["N", 0.8333, 0.5, 0.3658], ["N", 0.0, 0.8333, 0.3658], ["N", 1.0, 0.3333, 0.3658], ["H", 0.3333, 1.0, 0.3439], ["H", 0.1667, 0.1667, 0.3439], ["H", 0.3333, 0.5, 0.3439], ["H", 0.5, 0.8333, 0.3439], ["H", 0.6667, 0.6667, 0.3439], ["H", 0.6667, 0.1667, 0.3439], ["H", 0.8333, 0.5, 0.3439], ["H", 0.0, 0.8333, 0.3439], ["H", 1.0, 0.3333, 0.3439], ["Ga", 0.9967, 0.4909, 0.0011], ["Ga", 0.1595, 0.8247, 0.9988], ["Ga", 0.0016, 0.9946, 0.0046], ["Ga", 0.1664, 0.3258, 0.0002], ["Ga", 0.3315, 0.6659, 0.9973], ["Ga", 0.3326, 0.1569, 0.9971], ["Ga", 0.5006, 0.4989, 0.0006], ["Ga", 0.6643, 0.8315, 0.0043], ["Ga", 0.5052, 0.9976, 0.9987], ["Ga", 0.6685, 0.3325, 0.9996], ["Ga", 0.831, 0.665, 0.0023], ["Ga", 0.8371, 0.1611, 0.0023], ["N", 0.1626, 0.66, 0.0129], ["N", 0.3328, 0.9915, 0.0122], ["N", 0.1725, 0.1645, 0.0143], ["N", 0.3315, 0.4972, 0.0118], ["N", 0.495, 0.829, 0.0142], ["N", 0.4992, 0.3293, 0.0121], ["N", 0.6637, 0.6624, 0.0157], ["N", 0.8333, 0.9946, 0.0163], ["N", 0.6701, 0.1664, 0.013], ["N", 0.8332, 0.4982, 0.0137], ["N", 0.999, 0.8272, 0.0152], ["N", 0.0028, 0.3284, 0.0149], ["Ga", 0.1667, 0.6664, 0.0552], ["Ga", 0.3332, 0.9989, 0.0547], ["Ga", 0.169, 0.1675, 0.0561], ["Ga", 0.3331, 0.5004, 0.0551], ["Ga", 0.498, 0.8327, 0.0559], ["Ga", 0.4994, 0.3323, 0.0551], ["Ga", 0.6662, 0.6658, 0.057], ["Ga", 0.8333, 0.9995, 0.0574], ["Ga", 0.6665, 0.1664, 0.0556], ["Ga", 0.8334, 0.4996, 0.056], ["Ga", 0.0006, 0.8322, 0.0568], ["Ga", 0.0009, 0.3329, 0.0565], ["N", 0.0, 0.5, 0.0695], ["N", 0.1667, 0.8333, 0.0695], ["N", 0.0, 0.0, 0.0695], ["N", 0.1667, 0.3333, 0.0695], ["N", 0.3333, 0.6667, 0.0695], ["N", 0.3333, 0.1667, 0.0695], ["N", 0.5, 0.5, 0.0695], ["N", 0.6667, 0.8333, 0.0695], ["N", 0.5, 0.0, 0.0695], ["N", 0.6667, 0.3333, 0.0695], ["N", 0.8333, 0.6667, 0.0695], ["N", 0.8333, 0.1667, 0.0695], ["Ga", 0.0, 0.5, 0.1116], ["Ga", 0.1667, 0.8333, 0.1116], ["Ga", 0.0, 0.0, 0.1116], ["Ga", 0.1667, 0.3333, 0.1116], ["Ga", 0.3333, 0.6667, 0.1116], ["Ga", 0.3333, 0.1667, 0.1116], ["Ga", 0.5, 0.5, 0.1116], ["Ga", 0.6667, 0.8333, 0.1116], ["Ga", 0.5, 0.0, 0.1116], ["Ga", 0.6667, 0.3333, 0.1116], ["Ga", 0.8333, 0.6667, 0.1116], ["Ga", 0.8333, 0.1667, 0.1116], ["N", 0.1667, 0.6667, 0.1253], ["N", 0.3333, 1.0, 0.1253], ["N", 0.1667, 0.1667, 0.1253], ["N", 0.3333, 0.5, 0.1253], ["N", 0.5, 0.8333, 0.1253], ["N", 0.5, 0.3333, 0.1253], ["N", 0.6667, 0.6667, 0.1253], ["N", 0.8333, 1.0, 0.1253], ["N", 0.6667, 0.1667, 0.1253], ["N", 0.8333, 0.5, 0.1253], ["N", 0.0, 0.8333, 0.1253], ["N", 1.0, 0.3333, 0.1253], ["Ga", 0.1667, 0.6667, 0.1674], ["Ga", 0.3333, 1.0, 0.1674], ["Ga", 0.1667, 0.1667, 0.1674], ["Ga", 0.3333, 0.5, 0.1674], ["Ga", 0.5, 0.8333, 0.1674], ["Ga", 0.5, 0.3333, 0.1674], ["Ga", 0.6667, 0.6667, 0.1674], ["Ga", 0.8333, 1.0, 0.1674], ["Ga", 0.6667, 0.1667, 0.1674], ["Ga", 0.8333, 0.5, 0.1674], ["Ga", 0.0, 0.8333, 0.1674], ["Ga", 1.0, 0.3333, 0.1674], ["N", 0.0, 0.5, 0.1811], ["N", 0.1667, 0.8333, 0.1811], ["N", 0.0, 0.0, 0.1811], ["N", 0.1667, 0.3333, 0.1811], ["N", 0.3333, 0.6667, 0.1811], ["N", 0.3333, 0.1667, 0.1811], ["N", 0.5, 0.5, 0.1811], ["N", 0.6667, 0.8333, 0.1811], ["N", 0.5, 0.0, 0.1811], ["N", 0.6667, 0.3333, 0.1811], ["N", 0.8333, 0.6667, 0.1811], ["N", 0.8333, 0.1667, 0.1811], ["Ga", 0.0, 0.5, 0.2232], ["Ga", 0.1667, 0.8333, 0.2232], ["Ga", 0.0, 0.0, 0.2232], ["Ga", 0.1667, 0.3333, 0.2232], ["Ga", 0.3333, 0.6667, 0.2232], ["Ga", 0.3333, 0.1667, 0.2232], ["Ga", 0.5, 0.5, 0.2232], ["Ga", 0.6667, 0.8333, 0.2232], ["Ga", 0.5, 0.0, 0.2232], ["Ga", 0.6667, 0.3333, 0.2232], ["Ga", 0.8333, 0.6667, 0.2232], ["Ga", 0.8333, 0.1667, 0.2232], ["N", 0.1667, 0.6667, 0.2369], ["N", 0.3333, 1.0, 0.2369], ["N", 0.1667, 0.1667, 0.2369], ["N", 0.3333, 0.5, 0.2369], ["N", 0.5, 0.8333, 0.2369], ["N", 0.5, 0.3333, 0.2369], ["N", 0.6667, 0.6667, 0.2369], ["N", 0.8333, 1.0, 0.2369], ["N", 0.6667, 0.1667, 0.2369], ["N", 0.8333, 0.5, 0.2369], ["N", 0.0, 0.8333, 0.2369], ["N", 1.0, 0.3333, 0.2369], ["H", 0.3333, 1.0, 0.2588], ["H", 0.1667, 0.1667, 0.2588], ["H", 0.3333, 0.5, 0.2588], ["H", 0.5, 0.8333, 0.2588], ["H", 0.6667, 0.6667, 0.2588], ["H", 0.6667, 0.1667, 0.2588], ["H", 0.8333, 0.5, 0.2588], ["H", 0.0, 0.8333, 0.2588], ["H", 1.0, 0.3333, 0.2588], ["O", 0.2267, 0.6917, 0.8986], ["Si", 0.9505, 0.5767, 0.6605], ["Si", 0.8288, 0.526, 0.8897], ["Si", 0.6793, 0.5337, 0.8085], ["Si", 0.921, 0.8587, 0.7513], ["O", 0.9938, 0.1694, 0.6926], ["O", 0.8945, 0.6921, 0.8836], ["O", 0.2719, 0.204, 0.8846], ["O", 0.6827, 0.4055, 0.8266], ["O", 0.1758, 0.9409, 0.8944], ["O", 0.335, 0.2271, 0.6463], ["Nd", 0.7453, 0.0574, 0.7218], ["O", 0.7863, 0.241, 0.9211], ["O", 0.038, 0.1908, 0.8159], ["Si", 0.0719, 0.1297, 0.7176], ["Nd", 0.1603, 0.4986, 0.9281], ["Nd", 0.5558, 0.0322, 0.8444], ["O", 0.3331, 0.6838, 0.6428], ["O", 0.7506, 0.9291, 0.6829], ["Si", 0.2037, 0.3037, 0.8109], ["O", 0.9345, 0.4645, 0.8093], ["O", 0.3081, 0.6672, 0.9582], ["O", 0.3717, 0.8314, 0.6879], ["O", 0.0605, 0.9496, 0.8361], ["O", 0.4437, 0.1164, 0.9005], ["Nd", 0.0336, 0.3881, 0.6908], ["O", 0.8659, 0.4884, 0.6881], ["O", 0.6571, 0.817, 0.9647], ["O", 0.6642, 0.4548, 0.8916], ["O", 0.1149, 0.7687, 0.7923], ["O", 0.2112, 0.4365, 0.7941], ["Si", 0.55, 0.9993, 0.7741], ["O", 0.6811, 0.2962, 0.6401], ["Nd", 0.3676, 0.3562, 0.7428], ["O", 0.4036, 0.6379, 0.8656], ["O", 0.3307, 0.4236, 0.6892], ["O", 0.5085, 0.2762, 0.7263], ["O", 0.8981, 0.5128, 0.9197], ["O", 0.7953, 0.1255, 0.642], ["O", 0.6645, 0.4949, 0.7747], ["Nd", 0.9774, 0.8352, 0.9269], ["O", 0.4279, 0.4612, 0.8963], ["Si", 0.2664, 0.7659, 0.6606], ["Nd", 0.4083, 0.655, 0.8128], ["Nd", 0.7416, 0.4459, 0.7309], ["O", 0.4638, 0.5968, 0.7592], ["O", 0.0921, 0.5912, 0.7499], ["O", 0.1495, 0.3507, 0.8892], ["O", 0.8911, 0.4764, 0.8631], ["Si", 0.6648, 0.6845, 0.9516], ["O", 0.5311, 0.5322, 0.96], ["O", 0.2883, 0.2484, 0.7914], ["Si", 0.293, 0.3645, 0.8775], ["Si", 0.8161, 0.3837, 0.8335], ["O", 0.8926, 0.661, 0.6425], ["O", 0.2183, 0.1333, 0.7133], ["O", 0.9784, 0.4691, 0.6408], ["Nd", 0.3925, 0.0695, 0.704], ["O", 0.9612, 0.0763, 0.9186], ["O", 0.0098, 0.9498, 0.7777], ["O", 0.5742, 0.7915, 0.7227], ["O", 0.5375, 0.998, 0.9594], ["Nd", 0.0152, 0.1, 0.8678], ["Si", 0.6568, 0.1513, 0.6532], ["Nd", 0.9765, 0.3326, 0.7766], ["Si", 0.608, 0.6852, 0.7413], ["O", 0.556, 0.5586, 0.8216], ["O", 0.4712, 0.5006, 0.6417], ["O", 0.5205, 0.0175, 0.6403], ["O", 0.7525, 0.7885, 0.7596], ["O", 0.9627, 0.4288, 0.9625], ["O", 0.1127, 0.6592, 0.6756], ["O", 0.0195, 0.008, 0.965], ["Si", 0.8266, 0.3726, 0.9412], ["O", 0.8076, 0.9159, 0.8656], ["O", 0.2301, 0.8639, 0.6412], ["O", 0.4499, 0.8298, 0.7783], ["O", 0.7194, 0.0583, 0.775], ["O", 0.6062, 0.8619, 0.8264], ["O", 0.5172, 0.013, 0.7398], ["Nd", 0.333, 0.9069, 0.9335], ["O", 0.6265, 0.5898, 0.7173], ["O", 0.6486, 0.1476, 0.6875], ["O", 0.4872, 0.8837, 0.891], ["O", 0.139, 0.2895, 0.9588], ["Nd", 0.2453, 0.023, 0.8003], ["O", 0.7012, 0.7346, 0.9187], ["Si", 0.326, 0.3658, 0.6564], ["O", 0.7732, 0.2241, 0.8382], ["Nd", 0.6361, 0.6617, 0.8709], ["O", 0.9465, 0.9671, 0.7253], ["O", 0.3498, 0.1446, 0.9583], ["O", 0.8754, 0.3097, 0.7306], ["Nd", 0.0445, 0.7324, 0.8411], ["O", 0.3493, 0.066, 0.8474], ["Nd", 0.3436, 0.7398, 0.7359], ["Si", 0.3534, 0.7462, 0.8753], ["O", 0.126, 0.8108, 0.9593], ["O", 0.2818, 0.3567, 0.8423], ["O", 0.4912, 0.0674, 0.7968], ["Nd", 0.6943, 0.998, 0.9261], ["O", 0.9593, 0.0097, 0.6404], ["O", 0.1032, 0.2499, 0.742], ["O", 0.3066, 0.7873, 0.8451], ["O", 0.6916, 0.3555, 0.9592], ["Nd", 0.4882, 0.3213, 0.9277], ["Si", 0.0052, 0.1354, 0.9511], ["Nd", 0.5435, 0.6973, 0.6745], ["O", 0.1848, 0.356, 0.6423], ["Nd", 0.8283, 0.9116, 0.8125], ["O", 0.682, 0.8423, 0.6358], ["Si", 0.8113, 0.9818, 0.6516], ["Si", 0.3098, 0.0772, 0.8801], ["O", 0.8186, 0.6815, 0.819], ["Si", 0.0907, 0.7343, 0.7583], ["O", 0.8649, 0.1296, 0.9642], ["O", 0.2231, 0.8666, 0.7422], ["O", 0.946, 0.7263, 0.7449], ["O", 0.8062, 0.6838, 0.963]]}, "structure_after_r2scan": {"lattice_angstrom": [[9.567, 5.524, 0.0], [-9.567, 5.524, 0.0], [0.0, 0.0, 46.548]], "sites_fractional": [["Ga", 0.9958, 0.4971, 0.6028], ["Ga", 0.1711, 0.8419, 0.6033], ["Ga", 0.9967, 0.0048, 0.6036], ["Ga", 0.1676, 0.3378, 0.6037], ["Ga", 0.3309, 0.6696, 0.6045], ["Ga", 0.3354, 0.179, 0.6077], ["Ga", 0.5016, 0.5057, 0.6023], ["Ga", 0.6652, 0.8337, 0.5981], ["Ga", 0.4973, 0.0023, 0.6012], ["Ga", 0.6671, 0.3333, 0.602], ["Ga", 0.8411, 0.6683, 0.6044], ["Ga", 0.8294, 0.1665, 0.6005], ["N", 0.1642, 0.6684, 0.5901], ["N", 0.3343, 0.0122, 0.5897], ["N", 0.1673, 0.1696, 0.5907], ["N", 0.3341, 0.5066, 0.589], ["N", 0.4952, 0.8331, 0.5885], ["N", 0.5003, 0.3372, 0.5901], ["N", 0.6725, 0.6671, 0.5893], ["N", 0.8326, 0.0032, 0.5871], ["N", 0.666, 0.1672, 0.5871], ["N", 0.8323, 0.5007, 0.5885], ["N", 0.0022, 0.8395, 0.5903], ["N", 0.9994, 0.3324, 0.5895], ["Ga", 0.1667, 0.667, 0.5477], ["Ga", 0.3332, 0.0029, 0.5477], ["Ga", 0.1676, 0.167, 0.5482], ["Ga", 0.3333, 0.5014, 0.5473], ["Ga", 0.498, 0.8329, 0.5467], ["Ga", 0.4992, 0.3327, 0.5478], ["Ga", 0.6679, 0.6653, 0.547], ["Ga", 0.8343, 0.0011, 0.546], ["Ga", 0.6666, 0.1667, 0.5461], ["Ga", 0.833, 0.5002, 0.5471], ["Ga", 0.0003, 0.8342, 0.5478], ["Ga", 0.0005, 0.3334, 0.5472], ["N", 0.0, 0.5, 0.5332], ["N", 0.1667, 0.8333, 0.5332], ["N", 0.0, 0.0, 0.5332], ["N", 0.1667, 0.3333, 0.5332], ["N", 0.3333, 0.6667, 0.5332], ["N", 0.3333, 0.1667, 0.5332], ["N", 0.5, 0.5, 0.5332], ["N", 0.6667, 0.8333, 0.5332], ["N", 0.5, 0.0, 0.5332], ["N", 0.6667, 0.3333, 0.5332], ["N", 0.8333, 0.6667, 0.5332], ["N", 0.8333, 0.1667, 0.5332], ["Ga", 0.0, 0.5, 0.4912], ["Ga", 0.1667, 0.8333, 0.4912], ["Ga", 0.0, 0.0, 0.4912], ["Ga", 0.1667, 0.3333, 0.4912], ["Ga", 0.3333, 0.6667, 0.4912], ["Ga", 0.3333, 0.1667, 0.4912], ["Ga", 0.5, 0.5, 0.4912], ["Ga", 0.6667, 0.8333, 0.4912], ["Ga", 0.5, 0.0, 0.4912], ["Ga", 0.6667, 0.3333, 0.4912], ["Ga", 0.8333, 0.6667, 0.4912], ["Ga", 0.8333, 0.1667, 0.4912], ["N", 0.1667, 0.6667, 0.4774], ["N", 0.3333, 1.0, 0.4774], ["N", 0.1667, 0.1667, 0.4774], ["N", 0.3333, 0.5, 0.4774], ["N", 0.5, 0.8333, 0.4774], ["N", 0.5, 0.3333, 0.4774], ["N", 0.6667, 0.6667, 0.4774], ["N", 0.8333, 1.0, 0.4774], ["N", 0.6667, 0.1667, 0.4774], ["N", 0.8333, 0.5, 0.4774], ["N", 0.0, 0.8333, 0.4774], ["N", 1.0, 0.3333, 0.4774], ["Ga", 0.1667, 0.6667, 0.4354], ["Ga", 0.3333, 1.0, 0.4354], ["Ga", 0.1667, 0.1667, 0.4354], ["Ga", 0.3333, 0.5, 0.4354], ["Ga", 0.5, 0.8333, 0.4354], ["Ga", 0.5, 0.3333, 0.4354], ["Ga", 0.6667, 0.6667, 0.4354], ["Ga", 0.8333, 1.0, 0.4354], ["Ga", 0.6667, 0.1667, 0.4354], ["Ga", 0.8333, 0.5, 0.4354], ["Ga", 0.0, 0.8333, 0.4354], ["Ga", 1.0, 0.3333, 0.4354], ["N", 0.0, 0.5, 0.4216], ["N", 0.1667, 0.8333, 0.4216], ["N", 0.0, 0.0, 0.4216], ["N", 0.1667, 0.3333, 0.4216], ["N", 0.3333, 0.6667, 0.4216], ["N", 0.3333, 0.1667, 0.4216], ["N", 0.5, 0.5, 0.4216], ["N", 0.6667, 0.8333, 0.4216], ["N", 0.5, 0.0, 0.4216], ["N", 0.6667, 0.3333, 0.4216], ["N", 0.8333, 0.6667, 0.4216], ["N", 0.8333, 0.1667, 0.4216], ["Ga", 0.0, 0.5, 0.3796], ["Ga", 0.1667, 0.8333, 0.3796], ["Ga", 0.0, 0.0, 0.3796], ["Ga", 0.1667, 0.3333, 0.3796], ["Ga", 0.3333, 0.6667, 0.3796], ["Ga", 0.3333, 0.1667, 0.3796], ["Ga", 0.5, 0.5, 0.3796], ["Ga", 0.6667, 0.8333, 0.3796], ["Ga", 0.5, 0.0, 0.3796], ["Ga", 0.6667, 0.3333, 0.3796], ["Ga", 0.8333, 0.6667, 0.3796], ["Ga", 0.8333, 0.1667, 0.3796], ["N", 0.1667, 0.6667, 0.3658], ["N", 0.3333, 1.0, 0.3658], ["N", 0.1667, 0.1667, 0.3658], ["N", 0.3333, 0.5, 0.3658], ["N", 0.5, 0.8333, 0.3658], ["N", 0.5, 0.3333, 0.3658], ["N", 0.6667, 0.6667, 0.3658], ["N", 0.8333, 1.0, 0.3658], ["N", 0.6667, 0.1667, 0.3658], ["N", 0.8333, 0.5, 0.3658], ["N", 0.0, 0.8333, 0.3658], ["N", 1.0, 0.3333, 0.3658], ["H", 0.3333, 1.0, 0.3439], ["H", 0.1667, 0.1667, 0.3439], ["H", 0.3333, 0.5, 0.3439], ["H", 0.5, 0.8333, 0.3439], ["H", 0.6667, 0.6667, 0.3439], ["H", 0.6667, 0.1667, 0.3439], ["H", 0.8333, 0.5, 0.3439], ["H", 0.0, 0.8333, 0.3439], ["H", 1.0, 0.3333, 0.3439], ["Ga", 0.9967, 0.4907, 0.0005], ["Ga", 0.1609, 0.827, 0.9971], ["Ga", 0.0025, 0.9971, 0.004], ["Ga", 0.1664, 0.3278, 0.9993], ["Ga", 0.331, 0.6643, 0.9975], ["Ga", 0.3347, 0.1592, 0.9963], ["Ga", 0.5015, 0.5001, 0.0002], ["Ga", 0.6645, 0.8327, 0.0045], ["Ga", 0.5036, 0.9965, 0.9976], ["Ga", 0.6695, 0.334, 0.9986], ["Ga", 0.833, 0.6671, 0.0018], ["Ga", 0.8366, 0.1619, 0.0019], ["N", 0.1617, 0.6615, 0.0125], ["N", 0.3332, 0.993, 0.0117], ["N", 0.1739, 0.1667, 0.0137], ["N", 0.3325, 0.4962, 0.0122], ["N", 0.495, 0.8297, 0.0142], ["N", 0.5011, 0.3309, 0.0118], ["N", 0.6651, 0.6634, 0.0155], ["N", 0.8342, 0.9961, 0.0163], ["N", 0.6692, 0.1668, 0.0123], ["N", 0.8336, 0.4991, 0.0133], ["N", 0.0009, 0.8297, 0.0146], ["N", 0.0028, 0.3288, 0.0147], ["Ga", 0.1663, 0.6668, 0.0548], ["Ga", 0.333, 0.9988, 0.0543], ["Ga", 0.1694, 0.1682, 0.0556], ["Ga", 0.333, 0.4999, 0.055], ["Ga", 0.4978, 0.8329, 0.0558], ["Ga", 0.4996, 0.3324, 0.0547], ["Ga", 0.6663, 0.6658, 0.0568], ["Ga", 0.8336, 0.9998, 0.0573], ["Ga", 0.6662, 0.1664, 0.0551], ["Ga", 0.8334, 0.4996, 0.0557], ["Ga", 0.001, 0.8325, 0.0563], ["Ga", 0.0011, 0.3331, 0.0562], ["N", 0.0, 0.5, 0.0695], ["N", 0.1667, 0.8333, 0.0695], ["N", 0.0, 0.0, 0.0695], ["N", 0.1667, 0.3333, 0.0695], ["N", 0.3333, 0.6667, 0.0695], ["N", 0.3333, 0.1667, 0.0695], ["N", 0.5, 0.5, 0.0695], ["N", 0.6667, 0.8333, 0.0695], ["N", 0.5, 0.0, 0.0695], ["N", 0.6667, 0.3333, 0.0695], ["N", 0.8333, 0.6667, 0.0695], ["N", 0.8333, 0.1667, 0.0695], ["Ga", 0.0, 0.5, 0.1116], ["Ga", 0.1667, 0.8333, 0.1116], ["Ga", 0.0, 0.0, 0.1116], ["Ga", 0.1667, 0.3333, 0.1116], ["Ga", 0.3333, 0.6667, 0.1116], ["Ga", 0.3333, 0.1667, 0.1116], ["Ga", 0.5, 0.5, 0.1116], ["Ga", 0.6667, 0.8333, 0.1116], ["Ga", 0.5, 0.0, 0.1116], ["Ga", 0.6667, 0.3333, 0.1116], ["Ga", 0.8333, 0.6667, 0.1116], ["Ga", 0.8333, 0.1667, 0.1116], ["N", 0.1667, 0.6667, 0.1253], ["N", 0.3333, 1.0, 0.1253], ["N", 0.1667, 0.1667, 0.1253], ["N", 0.3333, 0.5, 0.1253], ["N", 0.5, 0.8333, 0.1253], ["N", 0.5, 0.3333, 0.1253], ["N", 0.6667, 0.6667, 0.1253], ["N", 0.8333, 1.0, 0.1253], ["N", 0.6667, 0.1667, 0.1253], ["N", 0.8333, 0.5, 0.1253], ["N", 0.0, 0.8333, 0.1253], ["N", 1.0, 0.3333, 0.1253], ["Ga", 0.1667, 0.6667, 0.1674], ["Ga", 0.3333, 1.0, 0.1674], ["Ga", 0.1667, 0.1667, 0.1674], ["Ga", 0.3333, 0.5, 0.1674], ["Ga", 0.5, 0.8333, 0.1674], ["Ga", 0.5, 0.3333, 0.1674], ["Ga", 0.6667, 0.6667, 0.1674], ["Ga", 0.8333, 1.0, 0.1674], ["Ga", 0.6667, 0.1667, 0.1674], ["Ga", 0.8333, 0.5, 0.1674], ["Ga", 0.0, 0.8333, 0.1674], ["Ga", 1.0, 0.3333, 0.1674], ["N", 0.0, 0.5, 0.1811], ["N", 0.1667, 0.8333, 0.1811], ["N", 0.0, 0.0, 0.1811], ["N", 0.1667, 0.3333, 0.1811], ["N", 0.3333, 0.6667, 0.1811], ["N", 0.3333, 0.1667, 0.1811], ["N", 0.5, 0.5, 0.1811], ["N", 0.6667, 0.8333, 0.1811], ["N", 0.5, 0.0, 0.1811], ["N", 0.6667, 0.3333, 0.1811], ["N", 0.8333, 0.6667, 0.1811], ["N", 0.8333, 0.1667, 0.1811], ["Ga", 0.0, 0.5, 0.2232], ["Ga", 0.1667, 0.8333, 0.2232], ["Ga", 0.0, 0.0, 0.2232], ["Ga", 0.1667, 0.3333, 0.2232], ["Ga", 0.3333, 0.6667, 0.2232], ["Ga", 0.3333, 0.1667, 0.2232], ["Ga", 0.5, 0.5, 0.2232], ["Ga", 0.6667, 0.8333, 0.2232], ["Ga", 0.5, 0.0, 0.2232], ["Ga", 0.6667, 0.3333, 0.2232], ["Ga", 0.8333, 0.6667, 0.2232], ["Ga", 0.8333, 0.1667, 0.2232], ["N", 0.1667, 0.6667, 0.2369], ["N", 0.3333, 1.0, 0.2369], ["N", 0.1667, 0.1667, 0.2369], ["N", 0.3333, 0.5, 0.2369], ["N", 0.5, 0.8333, 0.2369], ["N", 0.5, 0.3333, 0.2369], ["N", 0.6667, 0.6667, 0.2369], ["N", 0.8333, 1.0, 0.2369], ["N", 0.6667, 0.1667, 0.2369], ["N", 0.8333, 0.5, 0.2369], ["N", 0.0, 0.8333, 0.2369], ["N", 1.0, 0.3333, 0.2369], ["H", 0.3333, 1.0, 0.2588], ["H", 0.1667, 0.1667, 0.2588], ["H", 0.3333, 0.5, 0.2588], ["H", 0.5, 0.8333, 0.2588], ["H", 0.6667, 0.6667, 0.2588], ["H", 0.6667, 0.1667, 0.2588], ["H", 0.8333, 0.5, 0.2588], ["H", 0.0, 0.8333, 0.2588], ["H", 1.0, 0.3333, 0.2588], ["O", 0.2431, 0.7124, 0.9017], ["Si", 0.9409, 0.5785, 0.661], ["Si", 0.8471, 0.5373, 0.8892], ["Si", 0.6927, 0.5634, 0.8093], ["Si", 0.9105, 0.8979, 0.753], ["O", 0.9749, 0.2068, 0.6941], ["O", 0.9115, 0.7043, 0.8862], ["O", 0.2377, 0.2029, 0.875], ["O", 0.668, 0.4314, 0.8304], ["O", 0.1668, 0.9507, 0.8946], ["O", 0.344, 0.2372, 0.6477], ["Nd", 0.7286, 0.0737, 0.7206], ["O", 0.7736, 0.2287, 0.9211], ["O", 0.043, 0.2269, 0.8201], ["Si", 0.0622, 0.1731, 0.7179], ["Nd", 0.1527, 0.5091, 0.9277], ["Nd", 0.5364, 0.0448, 0.8432], ["O", 0.3374, 0.6996, 0.6454], ["O", 0.7468, 0.9381, 0.6844], ["Si", 0.204, 0.3438, 0.8112], ["O", 0.8881, 0.4475, 0.804], ["O", 0.3047, 0.6487, 0.9594], ["O", 0.3528, 0.8534, 0.6901], ["O", 0.0446, 0.9729, 0.8375], ["O", 0.426, 0.1417, 0.8962], ["Nd", 0.0207, 0.4299, 0.7039], ["O", 0.8572, 0.5023, 0.6901], ["O", 0.6574, 0.8184, 0.9651], ["O", 0.6832, 0.4682, 0.8944], ["O", 0.1107, 0.8003, 0.7919], ["O", 0.1958, 0.4707, 0.796], ["Si", 0.5424, 0.0248, 0.7746], ["O", 0.6717, 0.2982, 0.6401], ["Nd", 0.3632, 0.3864, 0.7403], ["O", 0.4344, 0.6695, 0.8701], ["O", 0.3499, 0.4434, 0.6893], ["O", 0.4983, 0.2942, 0.7285], ["O", 0.9141, 0.5011, 0.9171], ["O", 0.7821, 0.124, 0.6423], ["O", 0.672, 0.523, 0.7761], ["Nd", 0.9765, 0.8516, 0.9266], ["O", 0.4285, 0.4468, 0.8939], ["Si", 0.2587, 0.7753, 0.6621], ["Nd", 0.4126, 0.6833, 0.8145], ["Nd", 0.7258, 0.4604, 0.7328], ["O", 0.4545, 0.6189, 0.7614], ["O", 0.0929, 0.6389, 0.7447], ["O", 0.153, 0.3709, 0.8888], ["O", 0.9006, 0.5009, 0.8594], ["Si", 0.6696, 0.689, 0.9517], ["O", 0.538, 0.5339, 0.9595], ["O", 0.2777, 0.2805, 0.7903], ["Si", 0.2884, 0.375, 0.8751], ["Si", 0.7977, 0.3965, 0.833], ["O", 0.884, 0.6643, 0.6431], ["O", 0.2022, 0.163, 0.7145], ["O", 0.9653, 0.4701, 0.6415], ["Nd", 0.3759, 0.0876, 0.7063], ["O", 0.9574, 0.0792, 0.9178], ["O", 0.9917, 0.9806, 0.781], ["O", 0.5586, 0.806, 0.7223], ["O", 0.5272, 0.9916, 0.9584], ["Nd", 0.9912, 0.1156, 0.8663], ["Si", 0.6455, 0.1532, 0.6534], ["Nd", 0.9439, 0.3098, 0.7806], ["Si", 0.5959, 0.7071, 0.7425], ["O", 0.5948, 0.6293, 0.8209], ["O", 0.4814, 0.5141, 0.642], ["O", 0.5113, 0.0183, 0.6402], ["O", 0.7403, 0.8148, 0.7605], ["O", 0.9583, 0.4235, 0.9623], ["O", 0.1048, 0.6593, 0.676], ["O", 0.0191, 0.0157, 0.9646], ["Si", 0.8252, 0.3663, 0.94], ["O", 0.7938, 0.9066, 0.8673], ["O", 0.2166, 0.865, 0.6415], ["O", 0.4443, 0.8552, 0.7802], ["O", 0.7129, 0.0876, 0.7743], ["O", 0.6029, 0.899, 0.826], ["O", 0.5065, 0.0298, 0.74], ["Nd", 0.3366, 0.9388, 0.9307], ["O", 0.6142, 0.6055, 0.7199], ["O", 0.63, 0.1521, 0.6875], ["O", 0.4909, 0.9166, 0.8922], ["O", 0.1329, 0.2946, 0.9581], ["Nd", 0.2297, 0.0527, 0.7983], ["O", 0.7056, 0.7442, 0.9191], ["Si", 0.3362, 0.3789, 0.6567], ["O", 0.7499, 0.2392, 0.8418], ["Nd", 0.6376, 0.6526, 0.8732], ["O", 0.9337, 0.0185, 0.7298], ["O", 0.3589, 0.1533, 0.9575], ["O", 0.8482, 0.3268, 0.7362], ["Nd", 0.0622, 0.7757, 0.8431], ["O", 0.3116, 0.0422, 0.8451], ["Nd", 0.3415, 0.7754, 0.7378], ["Si", 0.3673, 0.7656, 0.8779], ["O", 0.1337, 0.8254, 0.9576], ["O", 0.3033, 0.4107, 0.8405], ["O", 0.4811, 0.0952, 0.7964], ["Nd", 0.687, 0.9887, 0.9261], ["O", 0.9545, 0.0174, 0.6416], ["O", 0.106, 0.3071, 0.7402], ["O", 0.3086, 0.789, 0.8473], ["O", 0.6942, 0.3615, 0.9578], ["Nd", 0.5003, 0.3342, 0.9269], ["Si", 1.0, 0.1401, 0.9503], ["Nd", 0.5399, 0.7041, 0.6753], ["O", 0.197, 0.3664, 0.6422], ["Nd", 0.8039, 0.8878, 0.8161], ["O", 0.6791, 0.8429, 0.6372], ["Si", 0.8053, 0.9871, 0.6528], ["Si", 0.2859, 0.0843, 0.8768], ["O", 0.8417, 0.6949, 0.8207], ["Si", 0.0886, 0.7757, 0.7572], ["O", 0.8575, 0.1274, 0.9638], ["O", 0.2254, 0.9162, 0.7439], ["O", 0.947, 0.7757, 0.7444], ["O", 0.8133, 0.6919, 0.9626]]}, "definitions": "The barrier for holes is the channel's valence edge less the insulator's, and that for electrons is the insulator's conduction edge less the channel's. By our own rule, the glass's valence edge passes over one filled level for every 20 anions, which in oxides usually puts it 0.2 to 0.7 eV under the highest, and with nitrogen can put it further. Its conduction edge passes over up to as many empty levels that are spread over fewer than ten atoms.", "run_times": ["r²SCAN and HSE06 on the channel's crystal in our DFT code (4 atoms): 11 s on 16 vCPUs (Intel Xeon).", "melt, quench and vibrations of the glass with PET-MAD, 6 runs (99 atoms): 1,930 to 2,028 s each on 4 vCPUs (AMD EPYC).", "r²SCAN relaxation of the glass in our DFT code, 6 runs (99 atoms): 196 to 910 s each on 16 vCPUs (Intel Xeon).", "levels of the glass in our DFT code, once with HSE06 and twice with dielectric-dependent PBE0, 6 runs (99 atoms): 244 to 533 s each on 16 vCPUs (Intel Xeon).", "melt and quench of the insulator on the channel with PET-MAD, 10 runs (287 atoms): 905 to 2,246 s each on 16 vCPUs (AMD EPYC, Intel Xeon).", "r²SCAN relaxation of the stack in our DFT code, 10 runs (377 atoms): 560 to 1,309 s each on 16 vCPUs (Intel Xeon)."]}